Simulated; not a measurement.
{"formula": "SrYCuSe3", "space_group": "Cmcm", "property": "effective masses", "method": {"name": "r²SCAN without spin–orbit coupling or phonons, as the bare bands' conductivity masses, averaged over each edge's carriers at 300 K", "program": "The DFT code and BoltzTraP2 26.3.1", "known_error": "In our tests against HSE06 with spin–orbit coupling, r²SCAN's mean masses were 8% off for the electrons of 12 semiconductors and 13% off for the holes of nine, which were mostly too light."}, "notes": ["A carrier's mass is the harmonic mean over directions.", "The distance to the next band is the least at one k-point, among the states within 0.1 eV of the edge.", "Coordinates of k are in the reciprocal axes of the conventional cell.", "The remaining notes are on the crystal's structure and ground state.", "r²SCAN puts Cu's and Ag's filled d levels too high, so such a compound's gap is typically 0.6 to 1.1 eV too narrow, and can close."], "structure": {"cell": {"a": 4.088, "b": 13.546, "c": 10.622}, "sites": [["Sr", "4c", 0, 0.2487, 0.25], ["Y", "4a", 0, 0, 0], ["Cu", "4c", 0, 0.5284, 0.25], ["Se", "4c", 0, 0.9222, 0.25], ["Se", "8f", 0, 0.3616, 0.5677]], "relaxed_in": "r²SCAN", "starting_structure": "a calculated one, made by putting other elements into a structure from the Materials Project or the Crystallography Open Database and relaxing it with the learned potential PET-OMat"}, "values": {"electron_mass_mₑ": 0.63, "electron_masses_by_direction_mₑ": {"along a": 0.36, "along b": 0.97, "along c": 1.1}, "electron_density_of_states_mass_mₑ": 0.72, "effective_density_of_conduction_states_at_300_K_per_cm3": 1.5e+19, "conduction_bottom_at": "zone-boundary point k = (0, 1, 0)", "distance_to_the_next_conduction_band_eV": 0.37, "hole_mass_mₑ": 0.91, "hole_masses_by_direction_mₑ": {"along a": 0.6, "along c": 0.92, "along b": 1.9}, "hole_density_of_states_mass_mₑ": 1.2, "effective_density_of_valence_states_at_300_K_per_cm3": 3.1e+19, "valence_top_at": "Γ", "distance_to_the_next_valence_band_eV": 0.0}, "ground_state": {"method": "r²SCAN", "program": "dft", "energy_above_hull_meV_per_atom": 0, "magnetic_order": "none"}, "run_times": {"this_property": ["r²SCAN single point with band energies (12 atoms, 48 k-points, bands at 42 k-points): 24 s on 4 vCPUs (AMD EPYC).", "r²SCAN single point with band energies, 5 runs (12 atoms, 48 k-points): from 15 s (bands at 117 k-points) to 21 s (bands at 320 k-points) on 16 vCPUs (AMD EPYC), summing to 88 s.", "BoltzTraP2, band interpolation and Boltzmann transport (12 atoms, 6 bands, 473 irreducible k-points): 16 s on 4 vCPUs (AMD EPYC).", "Together these used 26 vCPU-minutes."]}}